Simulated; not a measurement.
{"formula": "BiInNbO6", "space_group": "P4_2nm", "property": "Bader charges", "method": {"name": "r²SCAN, with Bader's analysis of the density", "program": "our DFT code", "known_error": "In our tests on over 100 crystals, our DFT code's and VASP's mean charges of an element differed by 0.01 e in the median, and by about 0.3 e at most, in perchlorates, where our DFT code's match a calculation with all the electrons."}, "notes": ["A Bader charge is not an oxidation state: in a salt it's usually smaller, and in an alloy it also counts how the atoms share the space.", "Our own script averages the atoms' charges, and gives any maximum of the density on a bond between two like atoms of a non-metal or metalloid to those atoms.", "Electrons between the atoms, as in an electride, count as an atom's unless the density has a maximum there.", "The values leave out spin–orbit coupling."], "caution": "The crystal's structure or ground state is in some doubt; see the notes after the results.", "values": {"mean_charges_e": {"Bi": 2.28, "In": 2.03, "Nb": 2.88, "O": -1.2}, "mean_basin_volumes_Å3": {"Bi": 15.3, "In": 11.7, "Nb": 9.2, "O": 13.8}}, "structure": {"cell": {"a": 4.883, "c": 10.002}, "sites": [["Bi", "2a", 0, 0, 0], ["In", "2a", 0, 0, 0.3271], ["Nb", "2a", 0, 0, 0.6675], ["O", "4c", 0.1819, 0.1819, 0.5028], ["O", "4c", 0.192, 0.192, 0.8079], ["O", "4c", 0.2094, 0.2094, 0.1639]], "relaxed_in": "r²SCAN", "starting_structure": "a calculated one from the Alexandria database"}, "ground_state": {"method": "r²SCAN", "program": "our DFT code", "energy_above_hull_meV_per_atom": 101, "magnetic_order": "none"}, "notes_on_the_results": {"notes": ["The remaining notes are on the crystal's structure and ground state.", "By the formula's charges, its Bi has a partly filled s shell, so in the real crystal those ions may split into two valences and open a gap. In our tests BaBiO₃, SrBiO₃ and BiO₂ were metals with one Bi site, but had gaps in lower forms with two."]}, "run_times": {"this_property": ["Our DFT code, r²SCAN single point with Bader charges (18 atoms, 384 k-points): 41 s on 4 vCPUs (AMD EPYC)."]}}